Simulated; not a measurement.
{"formula": "FeCoIr2", "space_group": "P4/mmm", "property": "relaxed structure and formation energy", "method": {"name": "r²SCAN", "program": "dft", "known_error": "On magnetic metals in our tests, it missed measured formation enthalpies by 0.08 eV per atom and volumes by 2% on average. Its competing phases and elements may have used any of our builds. Put on one zero, their energies agreed within 0.13 meV per atom in nine of ten, but about one magnetic run in fifty ended in another state."}, "notes": ["A learned potential took the relaxation's first steps, and DFT finished it. No distortion of lower symmetry was looked for, except any that an order of spins or orbitals brings, so the crystal may be unstable against one.", "The values with spin–orbit coupling rest on a further run, with no atom moved and the spins started along c. All the others leave it out.", "The hull is built from a list of measured and predicted phases of these elements, in the same method. Most of those were relaxed by a learned potential and then loosely by DFT, which in a few left the potential's cell as it was.", "In our tests the cohesive energies of 22 transition metals missed by 0.4 eV per atom on average, and a compound carries its elements' errors in proportion.", "The states at the Fermi level are averaged over about 0.1 eV.", "The formation energy is relative to ferromagnetic bcc Fe, ferromagnetic fcc Co (lower in r²SCAN than its usual form) and fcc Ir.", "Our list of phases has no other structure of this formula, so none was compared.", "r²SCAN puts the magnetic metals Cr, Fe and Co too low in energy beside many of their compounds, so one that has been made can seem unstable, most of all where that element is among its competing phases. In our tests, the formation energies of CoSb, Co₂P, Zr₂Co, HfCo₂, FeGe, FeSi and Cr₃Si lay about 0.1 to 0.2 eV per atom above measured ones, but those of Pt's alloys with Cr or Fe (CrPt₃, FePt, FePt₃ and Fe₃Pt) lay about as far below.", "r²SCAN can give a metal moments that are too large, or that the real one lacks, and can choose the wrong order."], "caution": "Some of these results are doubtful; see the notes after them.", "values": {"formation_energy_eV_per_atom": -0.055, "energy_above_hull_meV_per_atom": 64, "cohesive_energy_eV_per_atom": 5.97, "band_gap_eV": 0.0, "states_at_fermi_level_per_eV_per_atom": 0.61, "unenhanced_sommerfeld_coefficient_mJ_per_K2_per_mol_of_atoms": 1.44, "density_g_per_cm3": 15.89, "volume_Å3_per_atom": 13.04, "magnetic_order": "antiferromagnetic", "kind_of_order_is_decided_in_this_method": true, "net_moment_μB_per_formula_unit": 0.0, "formation_energy_with_spin_orbit_eV_per_atom": -0.056, "band_gap_with_spin_orbit_eV": 0.0, "states_at_fermi_level_with_spin_orbit_per_eV_per_atom": 0.65, "dimensions_of_bonding": 3, "is_polar": false, "nearest_neighbours_Å": {"Co–Ir": 2.61, "Fe–Ir": 2.61}, "neighbours": {"Fe": "8 Ir at 2.61 Å and 4 Co at 2.73 Å [cuboctahedron]", "Co": "8 Ir at 2.61 Å and 4 Fe at 2.73 Å [cuboctahedron]", "Ir": "4 Fe at 2.61 Å, 4 Co at 2.61 Å and 4 Ir at 2.73 Å [cuboctahedron]"}, "shortest_distances_of_other_pairs_Å": {"Fe–Fe": 3.5, "Co–Co": 3.5}, "lowest_mixture_of_other_formulas": [{"formula": "FeIr7", "space_group": "Fm-3m", "share_of_atoms": 0.571, "formation_energy_eV_per_atom": -0.071, "structure_is_from": "Alexandria"}, {"formula": "Fe3Co4", "space_group": "I4/mmm", "share_of_atoms": 0.417, "formation_energy_eV_per_atom": -0.189, "structure_is_from": "Alexandria"}, {"formula": "Co", "share_of_atoms": 0.012}], "energy_above_that_mixture_meV_per_atom": 64}, "structure": {"cell": {"a": 3.859, "c": 3.503}, "sites": [["Fe", "1a", 0, 0, 0], ["Co", "1c", 0.5, 0.5, 0], ["Ir", "2e", 0, 0.5, 0.5]], "relaxed_in": "r²SCAN", "before_relaxation": {"source": "a calculated one from the Alexandria database", "space_group": "P4/mmm", "cell": {"a": 3.77, "c": 3.624}, "sites": [["Fe", "1a", 0, 0, 0], ["Co", "1c", 0.5, 0.5, 0], ["Ir", "2e", 0, 0.5, 0.5]]}}, "notes_on_the_results": {"notes": ["In its magnetic order, a distortion strains the crystal by up to 0.4%, which is averaged out in the structure that is given."]}, "run_times": {"relaxation_and_ground_state": ["The learned potential PET-OMat, first guess at the structure, which DFT may not use (4 atoms): 8 s on 4 vCPUs (Intel Xeon).", "r²SCAN single point, 18 runs: from 8 s (4 atoms, 588 k-points, light settings) to 51 s (16 atoms, 150 k-points, spin-polarised, light settings) on 4 vCPUs (Intel Xeon), summing to 6.7 min.", "r²SCAN single point, 2 runs (spin-polarised): 35 s (8 atoms, 1,944 k-points) and 99 s (16 atoms, 972 k-points) on 16 vCPUs (Intel Xeon).", "r²SCAN relaxation, 2 runs (4 atoms, 686 k-points, spin-polarised): 23 s (2 steps) and 38 s (8 steps) on 4 vCPUs (Intel Xeon).", "r²SCAN relaxation, 4 runs (spin-polarised): from 11 s (8 atoms, 350 k-points, 8 steps) to 83 s (8 atoms, 1,944 k-points, 4 steps) on 16 vCPUs, summing to 2.2 min.", "r²SCAN single point with band energies (8 atoms, 1,944 k-points, bands at 355 k-points, spin-polarised): 91 s on 16 vCPUs (Intel Xeon).", "r²SCAN single point with density of states (8 atoms, 250 k-points, 2,000-point k-mesh for the density of states, spin-polarised): 24 s on 16 vCPUs (Intel Xeon).", "r²SCAN+SOC single point with density of states (8 atoms, 250 k-points, 2,000-point k-mesh for the density of states): 30 s on 16 vCPUs (AMD EPYC).", "Together these used 2.3 vCPU-hours."]}}